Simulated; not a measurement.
{"formula": "ScN", "space_group": "Fm-3m", "property": "point defect", "of": {"defect": "O on N's site"}, "method": {"name": "HSE06 supercell at one k-point, with the atoms relaxed from where r²SCAN left them after a search in PBEsol, and corrected for its size, with r²SCAN's changes of energy in a larger supercell of 128 atoms", "program": "VASP 6.6.1, with our DFT code for the band gap and the permittivities, and pydefect 0.10.1 for the correction", "known_error": "Twenty donors' levels were 0.13 eV from measured ones on average, but the eight deeper than 0.1 eV were 0.3 off and the worst 1.2; those tests had no larger supercell and no relaxation in the hybrid."}, "notes": ["Charges from +1 to −1 were calculated, in a supercell of 54 atoms whose images lie 9.5 Å apart. There, at one mean-value k-point, away from Γ, VASP relaxed seven defect structures with PBEsol, and then, with r²SCAN, the best at each charge that the defect held. A relaxation stops, often at its first step in the second functional, once it is predicted to gain under 4 meV more in the first or 8 meV in the second, and that gain is counted. One that runs out of steps may have up to 50 meV left. The size correction (after Kumagai and Oba) uses a static permittivity of 50.", "Only the nearest neighbours are listed, so longer bonds may be left out.", "A shallow level's depth isn't the hybrid's own, since the model takes its mass and permittivity from the study in r²SCAN."], "caution": "Some of these results are doubtful; see the notes after them.", "values": {"host_band_gap_eV": 0.92, "stable_charges": [1, 0], "further_charges_may_be_stable": true, "transition_levels": [{"charges": "+1/0", "above_valence_band_eV": 0.92, "below_conduction_band_eV": 0.0, "kind": "shallow donor"}]}, "structure": {"cell": {"a": 4.498}, "sites": [["Sc", "4a", 0, 0, 0], ["N", "4b", 0.5, 0.5, 0.5]], "relaxed_in": "r²SCAN", "starting_structure": "a measured one from the Crystallography Open Database"}, "ground_state": {"method": "r²SCAN", "program": "our DFT code", "energy_above_hull_meV_per_atom": 0, "magnetic_order": "none"}, "notes_on_the_results": {"notes": ["VASP then relaxed the perfect cell and two of the defect's structures in HSE06, on the same lattice. The perfect cell's atoms hardly moved. The valence-band top is the perfect cell's highest level, moved by r²SCAN's step from its k-point to the true top, and the gap of 0.9 eV is HSE06's by our DFT code.", "With r²SCAN, VASP also relaxed the states that are stable or nearly so in a larger supercell, of 128 atoms whose images lie 12.7 Å apart, and corrected them likewise. That changed their energies by −0.03 eV at +1. HSE06 wasn't run in that cell, and its energies at those charges are given the same changes.", "As the Fermi level rises through the gap, the defect's charge goes from +1 to 0. (+1/0) is shallow: no deeper state of its electron was found, and a hydrogen-like model with a calculated band mass of 0.25 free-electron masses binds it by under 0.01 eV. No negative state was found to be stable in the gap.", "Counting from the valence-band top, the study from r²SCAN's energies, in the same gap, has (+1/0) shallow, under 0.01 eV from the conduction-band bottom by a hydrogen-like model.", "At a charge of +1, it has 6 Sc at 2.29 Å, where N had 6 Sc at 2.25 Å.", "In HSE06 some of the charge is in a band at a charge of 0, so that state is left out.", "The defect's own relaxation in HSE06 gained 0.00 eV at +1.", "At a charge of −1 the extra electrons spread widely from each of the search's usual starting structures that settled in PBEsol, whose conduction band lies too low. So three distorted starting structures were relaxed again at a k-point where that band lies 0.48 eV higher. None gave a settled structure with those electrons localised in the gap. A DX centre isn't ruled out.", "These further numbers aren't settled. A state at a charge of 0 isn't counted, since some of the charge is in a band. If it is counted, then by HSE06's own states, at +1 and 0, (+1/0) lies 0.73 eV inside the conduction band. The energy of so spread an electron depends on the cell. At its one k-point, the perfect crystal's lowest empty level lies 0.99 eV above the conduction-band bottom, and the electron gains up to 0.21 eV by exchange with itself.", "The remaining notes are on the crystal's structure and ground state.", "In r²SCAN, a gap as narrow as this crystal's is often half the real one, or less."]}, "run_times": {"this_property": ["Our DFT code, r²SCAN single point (2 atoms, 7×7×7 k-mesh): 4 s on 4 vCPUs (AMD EPYC).", "Our DFT code, HSE06 single point with band energies (2 atoms, 9×9×9 k-mesh, bands at 1 k-point): 7 s on 16 vCPUs (AMD EPYC).", "Our DFT code, r²SCAN single point with band energies (2 atoms, 9×9×9 k-mesh, bands at 4 k-points): 3 s on 4 vCPUs (AMD EPYC).", "Our DFT code, r²SCAN DFPT Γ-point phonons, permittivity and Born charges with their ground state (2 atoms, 10×10×10 k-mesh, 14×14×14 k-mesh for the density and further k-points of its own for the field's response): 13 s on 4 vCPUs (AMD EPYC).", "pydefect, finite-size charge corrections, 8 runs: 2 to 3 s each on 4 vCPUs (AMD EPYC), summing to 20 s.", "Its runs, timed or not, include those on the perfect crystal, and the semilocal search for the defect's structures."]}}